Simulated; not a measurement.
{"formula": "NaBaIrH6", "space_group": "F-43m", "property": "second-order optical susceptibility", "method": {"name": "r²SCAN perturbation theory to third order, for the electrons at low frequency with the ions held", "program": "The DFT code, with our own scripts for the figures over directions", "known_error": "In our tests on 17 crystals with gaps over 1.5 eV in r²SCAN, a main entry was typically 15% from the one measured with infrared light and at worst 3 times it, in NaNO₂, and small entries were far rougher."}, "notes": ["The response has local fields but no excitons, and keeps r²SCAN's own gap, which is about 4.0 eV on its k-mesh, though a mesh can miss the band edges.", "d is half of χ⁽²⁾, in Voigt's notation with x, y and z along a, b and c. Symmetry, and Kleinman's at low frequency, gives the entries that aren't listed, and all change sign in the inverted crystal.", "A powder's d is Kurtz and Perry's root mean square over orientations, which ignores phase matching. The largest d is a size, without its sign.", "Miller's ratio is the powder's d over the cube of the mean linear susceptibility.", "A direction in square brackets is a lattice vector's.", "The values leave out spin–orbit coupling.", "The remaining notes are on the crystal's structure and ground state.", "The gap in r²SCAN is typically 20 to 30% too narrow, by our tests.", "With spin–orbit coupling a gap in r²SCAN is usually too narrow, so it needn't be nearer the real one than the gap without."], "structure": {"cell": {"a": 7.789}, "sites": [["Na", "4a", 0, 0, 0], ["Ba", "4b", 0.5, 0.5, 0.5], ["Ir", "4c", 0.25, 0.25, 0.25], ["H", "24g", 0.0351, 0.25, 0.25]], "relaxed_in": "r²SCAN", "starting_structure": "a calculated one from the Materials Project"}, "values": {"powder_d_pm_per_V": 5.18, "largest_d_with_pump_and_harmonic_polarised_alike_pm_per_V": 7.08, "light_polarised_for_that_d": "along [111]", "d_pm_per_V": {"d14": -6.13}, "refractive_index": 1.864, "miller_ratio_pm_per_V": 0.342}, "ground_state": {"method": "r²SCAN", "program": "dft", "energy_above_hull_meV_per_atom": 0, "magnetic_order": "none"}, "run_times": {"this_property": ["r²SCAN DFPT Raman tensors and χ⁽²⁾ with their ground state (9 atoms, 3×3×3 k-mesh, 4×4×4 k-mesh for the density and further k-points of its own for the field's response): 15 s on 16 vCPUs (AMD EPYC)."]}}